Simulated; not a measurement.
{"formula": "Co3V2O8", "space_group": "Cmc2_1", "property": "refractive index and optical absorption", "method": {"name": "r²SCAN+U by independent particles, moved to HSE06's gap, without excitons, local fields, phonons or spin–orbit coupling", "program": "dft", "known_error": "We have no test on magnets, and in our tests on 54 other crystals with direct gaps over 1.2 eV, it missed the refractive index measured below the gap by 3% on average."}, "notes": ["In a magnet one shift for all transitions is crude, and those within an ion's own shell, which colour many such crystals, are missing.", "The onsets share the error of HSE06's gap. In our tests on 44 magnetic insulators of 3d metals, HSE06 missed the measured gap, mostly an edge of absorption, by 0.7 eV on average, and was usually too wide.", "Coordinates of k are in the reciprocal axes of the conventional cell.", "The remaining notes are on the crystal's structure and ground state.", "The crystal's structure is within 0.1 Å of space group Cmce.", "In our tests on oxides, the gap in r²SCAN with a U missed measured ones by 0.5 eV on average, and was about as often too wide as too narrow.", "r²SCAN+U can choose the wrong magnetic order, or give one to a crystal that really has none.", "With a U, an order of the d orbitals can distort a crystal far more than it really does."], "structure": {"cell": {"a": 6.023, "b": 11.518, "c": 8.294}, "sites": [["Co", "4a", 0, 0.2482, 0], ["Co", "8b", 0.2496, 0.3834, 0.2484], ["V", "4a", 0, 0.1273, 0.3815], ["V", "4a", 0, 0.3725, 0.6189], ["O", "4a", 0, 0.0003, 0.7745], ["O", "4a", 0, 0.2484, 0.247], ["O", "4a", 0, 0.2502, 0.7521], ["O", "4a", 0, 0.4983, 0.7294], ["O", "8b", 0.23, 0.3687, 0.4995], ["O", "8b", 0.2305, 0.1333, 0.5004]], "relaxed_in": "r²SCAN+U (U = 2.3 eV on Co and 1 eV on V)", "starting_structure": "a measured one from the Crystallography Open Database"}, "values": {"refractive_index_at_long_wavelengths": 2.26, "electronic_permittivity": 5.13, "refractive_index_at_589_nm": 2.38, "refractive_index_at_589_nm_by_polarisation": {"along a": 2.38, "along b": 2.37, "along c": 2.39}, "birefringence_at_long_wavelengths": 0.021, "birefringence_at_589_nm": 0.019, "abbe_number": 14, "onset_of_direct_absorption_at_1_per_μm_eV": 3.41, "onset_above_band_gap_eV": 0.1, "onset_of_direct_absorption_at_10_per_μm_eV": 3.57, "direct_absorption_at_589_nm_per_μm": 0, "efficiency_of_an_ideal_solar_cell_0.5_μm_thick_by_direct_absorption_percent": 1.7}, "ground_state": {"method": "r²SCAN+U", "program": "dft", "energy_above_hull_meV_per_atom": 0, "magnetic_order": "ferromagnetic"}, "notes_on_the_results": {"notes": ["Every transition is moved up by 0.83 eV, which makes the least direct gap 3.34 eV, as in HSE06. The band gap in HSE06 is 3.31 eV, and without phonons nothing is absorbed between the two.", "The transition across r²SCAN+U's least direct gap, at the zone-boundary point k = (0, 1, 0), is weak: its Kane energy 2|p|²/m is 0.18 eV, as a mean over polarisations (0.00 along a, 0.55 along b and 0.00 along c). The first transition at that point whose mean Kane energy is 1 eV or more lies 0.90 eV higher.", "Some polarisation reaches 1 per μm at 3.37 eV, and at 3.45 eV all of them do, a spread of 0.08 eV. By axis, it is first reached at 3.45 eV along a, 3.37 eV along b and 3.45 eV along c.", "Up to 10 eV, the mean ε₂, smoothed, has peaks of 4.6 at 4.2 eV, 6.8 at 5.6 eV and 5.4 at 8.4 eV.", "The remaining notes are on the crystal's structure and ground state.", "The crystal's relaxation began in space group Cmce with 26 atoms in the primitive cell, and didn't keep that symmetry."]}, "run_times": {"this_property": ["HSE06 single point with band energies (26 atoms, 32 k-points, bands at 2 k-points, spin-polarised): 3.8 min on 16 vCPUs (AMD EPYC).", "r²SCAN+U single point with independent-particle optics, 2 runs (26 atoms, 180 k-points, spin-polarised): 2.6 min (1 k-point for the optics, 88 empty bands) and 18 min (118 empty bands) on 16 vCPUs (AMD EPYC).", "Together these used 6.5 vCPU-hours."]}}